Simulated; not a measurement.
{"step": "Ge–H + H₂O → Ge–OH + H₂", "site": "a dangling bond on Ge, backed by three O", "place": "3.7 Å into the amorphous GeO₂ from interface 2, Ge(001) under GeO₂", "stack": "GeO₂ on Ge(001)", "series": ["a molecule that takes the H off one passivated site (at H104, a dangling bond on Ge, backed by three O) in a stack of GeO₂ on Ge(001), by the molecule", "water at one passivated site (at H104, a dangling bond on Ge, backed by three O) in a stack of GeO₂ on Ge(001), by the passivant", "the step X–H + H₂O → X–OH + H₂ (X is the site's own atom), at the dangling bonds in a stack of GeO₂ on Ge(001)"], "model": "The clean cell has 193 atoms and is 11.4 × 11.4 Å in the plane. It repeats 18 Å of Ge and 11 Å of amorphous GeO₂, with no vacuum. In the plane the Ge has r²SCAN's lattice constant (a = 5.677 Å). The film is one small, fully bonded network of about 3.6 g/cm³, which stands in for the glass. The channel's atoms with one, two and three bonds to O number 4, 4 and 0 at interface 1, and 1, 4 and 3 at interface 2. The cell is one of 48 networks that were annealed by switching bonds under a model of springs, with six H atoms on chosen sorts of site. The learned potential PET-MAD relaxed the lowest, and r²SCAN chose among eight for a low energy, a clean gap, a small field in the channel and a usual density. The cell was aged until 47 anneals and pushes with PET-MAD proposed nothing that r²SCAN put 0.01 eV lower. r²SCAN then relaxed its atoms and its period. A real interface has many local structures, and this is only one.", "method": "Plane-wave PAW DFT in our DFT code, with waves that fade out about a cutoff of 510 eV and end at 561, the one k-point (¼, ¼, ¼) and 0.01 eV of Gaussian smearing. A model of springs sketched routes for this step, with its possible partners and the sides from which they meet. A learned potential followed those, and proposed 4 routes. The meta-GGA r²SCAN took a single point at each one's top, and relaxed the ends of each, with all atoms free in a fixed lattice. It ran a climbing-image nudged elastic band of five inner images on 1 of them. The screened hybrid HSE06 then relaxed that route's ends and band again. The values in the double range-separated hybrid HISS are single points on HSE06's structures. The values in r²SCAN+rVV10 and the GGA RPBE are single points on r²SCAN's structures. The periodic images of each stage's fitted dipole are removed by this study's own model of layered dielectrics. Every functional's start, top and end were solved with a search for lower electronic states. This is one step at one site of one model, and another mechanism can be lower. The energies have no vibrations, tunnelling or temperature.", "known_errors": "Against 10 measured activation energies of H₂'s reaction with dangling bonds and of the H's loss, with zero-point terms, HSE06 was 0.35 eV off on average (16% of their size). That missed our marks, but beat predicting no change between like cases. The others' mean misses were: HISS 0.36 eV (17%), r²SCAN 0.39 eV (18%). At the Si and Ge of a channel, its barriers counted from H₂ in the gas were on average 0.33 eV too low (21%), and its energies to free an H atom 0.48 eV too high (18%). Some of the measured barriers count from H₂ dissolved in the oxide, which could move that first error by 0.1 eV (6%) either way. Those are all in Si, SiGe, SiC or SiO₂, and no other material's, passivant's or step's energy was checked. In 162 cases drawn at random, a wider search from another seed found a top over 0.1 eV lower in r²SCAN for 11, by up to 1.05 eV (65% of its barrier). In 124 cases, VASP's r²SCAN barrier on the same structures differed by 0.01 eV on average (0.9%).", "notes": ["In r²SCAN another route's end, with the products placed otherwise, lies 0.27 eV under this one's, so the barrier from there is that much higher."], "conventions": "The reaction energy is the end's less the start's. Each is this route's own local minimum, with the reactants or the products side by side, and their lowest form can lie well under it. Atoms keep their numbers in the clean stack, but for added ones and the site's own H, which follow those, and z runs across the layers. Each near atom is given in one periodic image, so a bond may cross the cell's edge. An IAO charge is an atom's charge in our DFT code's intrinsic atomic orbitals.", "bonds_in_HSE06": {"broken": ["Ge103–H194", "O195–H197"], "formed": ["Ge103–O195", "H194–H197"]}, "barrier_eV": {"HSE06": 2.37, "HISS": 2.45, "r²SCAN": 2.21, "r²SCAN+rVV10": 2.17, "RPBE": 2.6}, "reverse_barrier_eV": {"HSE06": 1.65, "HISS": 1.8, "r²SCAN": 1.62, "r²SCAN+rVV10": 1.61, "RPBE": 1.68}, "reaction_energy_eV": {"HSE06": 0.72, "HISS": 0.66, "r²SCAN": 0.59, "r²SCAN+rVV10": 0.56, "RPBE": 0.92}, "eV over the neutral passivated site alone and H₂O in the gas": {"start": {"HSE06": -0.41, "HISS": -0.43, "r²SCAN": -0.56, "r²SCAN+rVV10": -0.74, "RPBE": -0.2}, "top": {"HSE06": 1.96, "HISS": 2.02, "r²SCAN": 1.65, "r²SCAN+rVV10": 1.43, "RPBE": 2.39}, "end": {"HSE06": 0.31, "HISS": 0.23, "r²SCAN": 0.03, "r²SCAN+rVV10": -0.18, "RPBE": 0.72}}, "agreement_of_the_functionals": {"spread_of_the_barrier": "0.43 eV, or 18% of HSE06's barrier", "all_give_the_reaction_energy_one_sign": true}, "paths": {"HSE06": {"distance_along_it_angstrom": [0.0, 2.21, 5.66, 8.86, 12.34, 15.55, 18.34], "uncorrected_energy_eV": [0.0, 0.02, 0.28, 0.75, 2.37, 0.78, 0.72], "lengths_angstrom": {"Ge103–H194": [1.52, 1.51, 1.52, 1.5, 1.89, 3.46, 4.6], "Ge103–O195": [5.79, 5.74, 5.01, 3.01, 1.86, 1.73, 1.73], "H194–H197": [4.14, 5.39, 3.61, 2.13, 1.07, 0.74, 0.74], "O195–H197": [0.96, 0.96, 0.96, 0.96, 1.19, 2.51, 4.08]}}, "r²SCAN": {"distance_along_it_angstrom": [0.0, 3.73, 6.66, 10.77, 12.96, 15.29, 17.09], "uncorrected_energy_eV": [0.0, 0.32, 0.66, 2.21, 0.73, 0.64, 0.59], "lengths_angstrom": {"Ge103–H194": [1.51, 1.52, 1.51, 1.89, 3.38, 3.69, 4.43], "Ge103–O195": [5.78, 5.32, 3.44, 1.87, 1.74, 1.73, 1.73], "H194–H197": [4.14, 3.7, 2.73, 1.07, 0.74, 0.74, 0.74], "O195–H197": [0.97, 0.96, 0.96, 1.19, 2.17, 2.75, 3.84]}}}, "hydrogen's_vibrations_in_r²SCAN": {"moving_atoms_with_all_others_held": ["H194", "H197"], "harmonic_modes_per_cm": {"start": [396, 681, 705, 1175, 2190, 3649], "top": ["1359i", 621, 894, 1291, 1645, 1763], "end": [141, 307, 436, 462, 555, 4372]}, "zero_point_energy_to_add_eV": {"barrier": {"H": -0.16, "D": -0.113}, "reverse_barrier": {"H": -0.004, "D": -0.003}, "reaction_energy": {"H": -0.156, "D": -0.111}}}, "rates": {"about": "Estimates as (kT/h) exp(−barrier/kT), with any zero-point term above, and with no entropy or tunnelling. They are for atoms that already lie as at that end, so the supply of a reactant isn't in them. A barrier under 0.15 eV has none, nor has a path with no top between its ends, or an end that is held or that lies over a dip. The isotope ratio is from the harmonic partition functions of the modes above. An error of 0.1 eV is a factor of 18 at 125 °C, and of 6 at 400 °C.", "forward at 125 °C": {"log10_per_second": {"HSE06": -15.1, "HISS": -16.1, "r²SCAN": -13.0, "r²SCAN+rVV10": -12.5, "RPBE": -18.0}, "spread_in_decades": 5.5, "rate_over_that_with_D_for_every_moving_H": 4.7}, "forward at 400 °C": {"log10_per_second": {"HSE06": -3.4, "HISS": -4.0, "r²SCAN": -2.2, "r²SCAN+rVV10": -1.9, "RPBE": -5.1}, "spread_in_decades": 3.2, "rate_over_that_with_D_for_every_moving_H": 2.7}, "reverse at 125 °C": {"log10_per_second": {"HSE06": -7.9, "HISS": -9.8, "r²SCAN": -7.5, "r²SCAN+rVV10": -7.4, "RPBE": -8.3}, "spread_in_decades": 2.4, "rate_over_that_with_D_for_every_moving_H": 2.1}, "reverse at 400 °C": {"log10_per_second": {"HSE06": 0.8, "HISS": -0.3, "r²SCAN": 1.0, "r²SCAN+rVV10": 1.1, "RPBE": 0.6}, "spread_in_decades": 1.4, "rate_over_that_with_D_for_every_moving_H": 2.0}}, "electrons_in_HSE06": {"gap of Ge, eV": 0.67, "start": {"iao_charges": {"H194": -0.09, "O195": -0.77, "H196": 0.4, "H197": 0.4, "Ge103": 1.39}, "localised orbitals over the valence edge of Ge": [{"eV": -3.2, "spin": "both", "filling": 1.0, "largest_shares": {"O195": 0.22, "O105": 0.21}}]}, "top": {"iao_charges": {"H194": -0.28, "O195": -0.72, "H196": 0.4, "H197": 0.3, "Ge103": 1.58}, "localised orbitals over the valence edge of Ge": [{"eV": -2.21, "spin": "both", "filling": 1.0, "largest_shares": {"H194": 0.23, "O195": 0.1, "H197": 0.05, "O177": 0.05}}]}, "end": {"iao_charges": {"H194": 0.03, "O195": -0.82, "H196": 0.4, "H197": -0.04, "Ge103": 1.67}}}, "ends_in_HSE06": {"start": [{"atom": "H194", "bonds_angstrom": {"Ge103": 1.515}}, {"atom": "O195", "bonds_angstrom": {"H196": 0.962, "H197": 0.963}, "bond_angles_degrees": [104.7]}, {"atom": "H196", "bonds_angstrom": {"O195": 0.962}}, {"atom": "H197", "bonds_angstrom": {"O195": 0.963}}, {"atom": "Ge103", "bonds_angstrom": {"H194": 1.515, "O177": 1.734, "O152": 1.747, "O142": 1.772}, "bond_angles_degrees": [102.0, 104.7, 107.9, 113.6, 113.8, 113.9]}], "end": [{"atom": "H194", "bonds_angstrom": {"H197": 0.745}}, {"atom": "O195", "bonds_angstrom": {"H196": 0.97, "Ge103": 1.727}, "bond_angles_degrees": [123.0]}, {"atom": "H196", "bonds_angstrom": {"O195": 0.97}}, {"atom": "H197", "bonds_angstrom": {"H194": 0.745}}, {"atom": "Ge103", "bonds_angstrom": {"O177": 1.726, "O195": 1.727, "O152": 1.743, "O142": 1.756}, "bond_angles_degrees": [101.5, 104.9, 107.0, 110.5, 115.7, 117.0]}]}, "near_atoms_in_HSE06_angstrom": {"start": {"H197": [-4.37, 1.45, 0.11], "H194": [-0.63, -0.32, -0.15], "O195": [-4.88, 2.24, -0.1], "H196": [-5.14, 2.59, 0.75], "Ge103": [-0.61, -1.58, -1.0], "O149": [0.17, 1.73, 0.93], "O177": [0.31, -2.87, -0.31], "O152": [-0.05, -1.32, -2.63], "O160": [-1.57, 0.38, 2.68], "O140": [2.08, 2.19, -1.02], "Ge116": [1.04, 3.01, 0.09], "Ge100": [-0.83, 1.95, 2.35], "O142": [-2.22, -2.27, -1.27], "Ge114": [1.11, -0.21, -3.25], "Ge130": [1.34, -3.23, 1.03], "O138": [0.51, 1.41, -3.36], "O159": [-3.76, -0.6, 0.38], "O143": [0.6, -2.74, 2.54], "O157": [-3.18, 0.23, -2.16], "Ge108": [-3.59, -1.2, -1.26], "O180": [3.84, 0.22, 0.23], "O179": [2.96, -0.71, 2.7], "O176": [-2.09, 3.05, 1.82], "Ge5": [-2.5, -0.31, 4.01], "Ge6": [0.49, 2.7, 4.23], "O105": [4.66, 1.63, -2.05], "Ge1": [3.62, -0.03, 4.17], "Ge14": [-1.11, -1.83, 5.35], "Ge9": [1.83, 1.08, 5.46], "Ge111": [-3.24, 4.13, 2.59], "H106": [5.32, 1.93, -1.39], "O161": [4.79, 1.16, 3.54], "O184": [-4.71, 3.16, 2.8], "O173": [-3.78, 5.35, 1.46], "O136": [-5.51, 4.88, -1.95]}, "top, those over 0.1 Å from the start": {"H197": [0.0, 0.0, 0.0], "H194": [0.86, -0.52, -0.37], "O195": [-1.18, -0.07, -0.14], "H196": [-1.8, -0.11, 0.6], "O149": [0.28, 1.82, 1.08], "O177": [0.09, -2.93, -0.11], "O143": [0.69, -2.7, 2.64], "O180": [3.99, 0.22, 0.11], "O179": [2.96, -0.63, 2.62], "O105": [4.58, 1.66, -2.22], "H106": [5.13, 2.32, -1.77]}, "end, those over 0.1 Å from the start": {"H197": [0.29, -0.35, 3.11], "H194": [1.01, -0.45, 2.96], "O195": [-0.58, 0.04, -0.85], "H196": [-0.32, 0.41, 0.01], "Ge103": [-0.56, -1.65, -1.19], "O177": [0.05, -2.66, 0.07], "O152": [0.29, -1.69, -2.72], "O160": [-1.75, 0.5, 2.65], "O142": [-2.19, -2.23, -1.5], "Ge114": [1.2, -0.31, -3.26], "Ge130": [1.4, -3.15, 1.01], "O138": [0.51, 1.28, -3.37], "O159": [-3.64, -0.67, 0.37], "O143": [1.0, -2.93, 2.69], "O157": [-3.29, 0.31, -2.17], "O180": [4.04, 0.31, 0.13], "O179": [3.09, -0.68, 2.61], "O176": [-2.01, 3.18, 1.78], "O105": [4.58, 1.72, -2.25], "H106": [5.14, 2.37, -1.82]}}, "run_times": ["r²SCAN relaxation in our DFT code (193 atoms): 119 s on 16 vCPUs (AMD EPYC).", "r²SCAN single point with a search for lower states in our DFT code, 4 runs (193 to 196 atoms): 159 to 372 s each on 16 vCPUs (AMD EPYC, AMD EPYC 9755, Intel Xeon).", "sketches of the reaction's routes from a model of springs: 5 s on 2 vCPUs (Intel Xeon).", "searches for saddles and their ends with a learned potential, and not DFT (196 atoms): 140 s on one shared H100.", "r²SCAN single point in our DFT code, 4 runs (196 atoms): 58 to 216 s each on 16 vCPUs (AMD EPYC, Intel Xeon).", "r²SCAN relaxation of a reaction's end in our DFT code, 8 runs (196 atoms): 198 to 1,060 s each on 16 vCPUs (AMD EPYC 9755, Intel Xeon, Intel Xeon 6975P-C, Intel Xeon Platinum 8375C, Intel Xeon Platinum 8488C).", "r²SCAN elastic band in our DFT code (196 atoms): 3,720 s on 32 vCPUs (AMD EPYC 9755).", "HSE06 relaxation in our DFT code (193 atoms): 317 s on 32 vCPUs (AMD EPYC).", "HSE06 single point with a search for lower states in our DFT code (193 atoms): 48 s on one H200.", "HSE06 relaxation of a reaction's end in our DFT code, 2 runs (196 atoms): 480 to 502 s each on 32 vCPUs (AMD EPYC 9755, Intel Xeon).", "HSE06 elastic band in our DFT code (196 atoms): 5,654 s on 32 vCPUs (AMD EPYC).", "HSE06 single point with a search for lower states in our DFT code, 3 runs (196 atoms): 42 to 43 s each on one H100.", "HISS single point with a search for lower states in our DFT code, 3 runs (196 atoms): 57 to 58 s each on one H100.", "HISS single point with a search for lower states in our DFT code (193 atoms): 60 s on one H200.", "RPBE single point with a search for lower states in our DFT code, 4 runs (193 to 196 atoms): 141 to 239 s each on 16 vCPUs (AMD EPYC, Intel Xeon).", "r²SCAN+rVV10 single point with a search for lower states in our DFT code, 4 runs (193 to 196 atoms): 158 to 323 s each on 16 vCPUs (AMD EPYC, Intel Xeon).", "r²SCAN displacements of hydrogen in our DFT code, 3 runs (196 atoms): 426 to 508 s each on 16 vCPUs (AMD EPYC, Intel Xeon)."]}